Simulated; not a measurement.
{"formula": "Ag2TaSe4", "space_group": "P-42m", "property": "relaxed structure and formation energy", "method": {"name": "r²SCAN+rVV10", "program": "dft", "known_error": "On layered crystals in our tests, it missed measured formation enthalpies by 0.08 eV per atom and volumes by 1.9% on average. Its competing phases and elements may have used any of our builds. Put on one zero, their energies agreed within 0.13 meV per atom in nine of ten, but about one magnetic run in fifty ended in another state."}, "notes": ["A learned potential took the relaxation's first steps, and DFT finished it. No distortion of lower symmetry was looked for, except any that an order of spins or orbitals brings, so the crystal may be unstable against one.", "The values with spin–orbit coupling rest on a further run, with no atom moved. All the others leave it out.", "The hull is built from a list of measured and predicted phases of these elements, in the same method. Most of those were relaxed by a learned potential and then loosely by DFT, which in a few left the potential's cell as it was.", "In our tests the cohesive energies of 22 transition metals missed by 0.4 eV per atom on average, and a compound carries its elements' errors in proportion.", "The states at the Fermi level are averaged over about 0.1 eV.", "The formation energy is relative to fcc Ag, bcc Ta and trigonal Se.", "Our list of phases has no other structure of this formula, so none was compared."], "structure": {"cell": {"a": 6.078, "c": 5.363}, "sites": [["Ag", "2e", 0.5, 0, 0], ["Ta", "1a", 0, 0, 0], ["Se", "4n", 0.225, 0.225, 0.273]], "relaxed_in": "r²SCAN+rVV10", "before_relaxation": {"source": "a calculated one from the Alexandria database", "space_group": "P-42m", "cell": {"a": 6.171, "c": 5.82}, "sites": [["Ag", "2e", 0.5, 0, 0], ["Ta", "1a", 0, 0, 0], ["Se", "4n", 0.2217, 0.2217, 0.2558]]}}, "values": {"formation_energy_eV_per_atom": -0.368, "energy_above_hull_meV_per_atom": 121, "cohesive_energy_eV_per_atom": 4.01, "band_gap_eV": 0.0, "states_at_fermi_level_per_eV_per_atom": 0.79, "unenhanced_sommerfeld_coefficient_mJ_per_K2_per_mol_of_atoms": 1.87, "density_g_per_cm3": 5.97, "volume_Å3_per_atom": 28.3, "magnetic_order": "none", "formation_energy_with_spin_orbit_eV_per_atom": -0.368, "band_gap_with_spin_orbit_eV": 0.0, "states_at_fermi_level_with_spin_orbit_per_eV_per_atom": 0.79, "dimensions_of_bonding": 2, "is_polar": false, "nearest_neighbours_Å": {"Ta–Se": 2.43, "Ag–Se": 2.61}, "neighbours": {"Ag": "4 Se at 2.61 Å and 2 Ta at 3.04 Å [AgSe₄ tetrahedron, angles 100 to 117°]", "Ta": "4 Se at 2.43 Å and 4 Ag at 3.04 Å [TaSe₄ tetrahedron]", "Se": "1 Ta at 2.43 Å and 2 Ag at 2.61 Å"}, "lowest_mixture_of_other_formulas": [{"formula": "TaSe3", "space_group": "P2_1/m", "share_of_atoms": 0.571, "formation_energy_eV_per_atom": -0.762, "structure_is_from": "the Materials Project"}, {"formula": "Ag2Se", "space_group": "P2_12_12_1", "share_of_atoms": 0.429, "formation_energy_eV_per_atom": -0.125, "structure_is_from": "the Materials Project"}], "energy_above_that_mixture_meV_per_atom": 121}, "notes_on_the_results": {"notes": ["Through its 4 Se, Ag shares edges with 2 Ta, and corners with 4 Ag (Ag–Se–Ag 111°). Through its 4 Se, Ta shares edges with 4 Ag.", "The strongest bonds, judged by their lengths, form layers, and the shortest contact between those is Se–Se at 3.66 Å.", "No lower state came from starting with parallel or opposed spins."]}, "run_times": {"relaxation_and_ground_state": ["The learned potential PET-MAD, first guess at the structure, which DFT may not use (7 atoms): 18 s on 4 vCPUs (AMD EPYC).", "r²SCAN+rVV10 single point, 8 runs (7 atoms): from 10 s to 19 s (both of those: 160 k-points, spin-polarised, light settings) on 4 vCPUs (AMD EPYC), summing to 1.8 min.", "r²SCAN+rVV10 single point, 4 runs (14 atoms, spin-polarised, light settings): from 12 s (100 k-points) to 20 s (96 k-points) on 16 vCPUs (AMD EPYC), summing to 66 s.", "r²SCAN+rVV10 relaxation, 2 runs (7 atoms): 11 s (180 k-points, 7 steps) and 15 s (432 k-points, 5 steps) on 16 vCPUs (AMD EPYC).", "r²SCAN+rVV10 single point with band energies (7 atoms, 250 k-points, bands at 115 k-points): 13 s on 16 vCPUs (AMD EPYC).", "r²SCAN+rVV10 single point with density of states (7 atoms, 108 k-points, 864-point k-mesh for the density of states): 21 s on 4 vCPUs (AMD EPYC).", "r²SCAN+rVV10+SOC single point with density of states (7 atoms, 108 k-points, 864-point k-mesh for the density of states): 25 s on 16 vCPUs (AMD EPYC).", "Together these used 45 vCPU-minutes."]}}